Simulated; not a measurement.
{"reaction": "Mo(CF3)Cl5 → MoCl5 + CF3", "what": "Loss of CF3 from pentachloro(trifluoromethyl)molybdenum as a radical, in the gas", "ligands": {"CF3": "trifluoromethyl"}, "about": "Each species is calculated as one uncharged molecule in vacuum, in its lowest form found, whatever its form in a real solid, liquid or vapour. Molecules are chosen to fill series, and some have never been made.", "series": ["Loss of X from MoCl5X as a radical, in the gas"], "method": {"program": "The DFT code, in Gaussian basis sets, with all electrons and scalar relativity (X2C).", "structures": "Shapes, conformers and spins were searched with the learned potential OrbMol-v2. The lowest few of each spin were then relaxed in PBE0-D3(BJ), which also gave the harmonic vibrations. That used x2c-TZVPPall on C and H, and the energies' basis on other atoms.", "energies": "Single points on those structures, each with a search for lower electronic states, in x2c-TZVPPall (quadruple zeta from K on) with added diffuse functions, and with no counterpoise correction. Open shells are unrestricted, and so is a singlet where that lowers it. Each species has the spin that is lowest in ωB97M-V, which is the main method. ωB97M(2) is a double hybrid. Its second-order term can fail badly for a partly filled d shell, above all in the first row.", "CCSD(T)": "On restricted Hartree–Fock orbitals, in x2c-TZVPPall, plus MP2's change on going to x2c-QZVPPall with added diffuse functions. Hf to Hg instead have cc-pwCVTZ-PP and cc-pwCVQZ-PP, with core potentials. The valence is correlated, with any shells just under it, and the rest is frozen. It isn't extrapolated to a complete basis.", "thermal_terms": "An ideal gas at 1 bar, of rigid rotors with PBE0-D3(BJ)'s unscaled harmonic vibrations. The entropy of modes under about 100 cm⁻¹ is damped by Grimme's formula. Only one conformer counts, so entropies and free energies of floppy molecules are rough. All the methods share these terms, and the spin–orbit shift.", "charges_and_bond_orders": "Intrinsic charges and spin populations come from the DFT code's own form of intrinsic atomic orbitals, and bond orders are Wiberg–Mayer indices in similar orbitals.", "spin_orbit_coupling": "Its shift is that of self-consistent two-component PBE0, in a triple-zeta basis with spin–orbit core potentials on heavy atoms. A light degenerate radical has its first-order lowering instead, and a free F, Cl or Br atom has its hydride's shift plus that lowering (an atom's from the DFT code's built-in PBE atom)."}, "check_against_measurements": "On 30 measured transition metals' bond enthalpies (nearly all to F, Cl or methyl, and none of them to Zr or Hf), ωB97M-V is off by a mean of 18 kJ/mol (4.8%), and passes the marks that were set beforehand. Its changes between like molecules are 23% off, and 47 of the 49 clear ones have the right sign. The other methods' mean errors are PBE0-D3(BJ) 3.7%, r²SCAN-D4 6.2%, ωB97M(2) 5.3%, CCSD(T) 3.8% on 25. CCSD(T)'s leaves out 1 case with a free Cu atom or opposed spins, withheld by a rule made after this check showed that such values can be far off.", "check_of_the_search": "Of 139 random reactions that were searched again, with 2.5 times the effort and other random starts, 0 of 263 species and 2 of 32 saddles came out over 4 kJ/mol lower. The largest fall in a barrier was 41 kJ/mol (13%). The reaction enthalpies moved by a mean of 0.1 kJ/mol (0.04%). That leaves out 1 whose repeat hadn't ended.", "products_less_reactants": {"enthalpy_at_298_K_kJ_per_mol": {"ωB97M-V": 26.6, "PBE0-D3(BJ)": 22.9, "r²SCAN-D4": 49.9, "ωB97M(2)": 50.9, "CCSD(T)": 43.7}, "agreement": "The 5 values agree on its sign. They span 28 kJ/mol, or 105% of ωB97M-V's.", "its_parts_kJ_per_mol": {"ωB97M-V electronic energy": 32.8, "spin–orbit shift": -1.6, "PBE0-D3(BJ) zero-point energy": -5.8, "heating to 298 K": 1.2}, "PBE0-D3(BJ)_entropy_at_298_K_J_per_mol_K": 186, "ωB97M-V_Gibbs_energy_at_1_bar_kJ_per_mol": {"298 K": -29, "500 K": -66, "700 K": -103}, "D3(BJ)_dispersion's_part_of_PBE0's_value_kJ_per_mol": 15.8}, "the_broken_bond_in_PBE0-D3(BJ)": {"ligand": "CF3", "distances_Å": {"Mo–C": 2.244}, "bond_order": 0.66, "relaxed_force_constant_N_per_m": 137, "ligand's_intrinsic_charge_e": -0.12, "ligand's_Bader_charge_e": -0.22, "electronic_energy_to_part_the_unrelaxed_fragments_kJ_per_mol": 100, "their_relaxation_afterwards_kJ_per_mol": {"the rest": -60, "the ligand": -10}}, "ceilings_on_the_rate": {"method": "A rough ceiling, as no path was searched: the equilibrium constant, times the rate at which the two products would rejoin if every collision of hard spheres 5 Å across did so, and at most kT/h. A barrier to rejoining, a change of spin or the need to line up makes the real rate lower, perhaps by powers of ten. It's the forward rate alone, in the high-pressure limit, so a small molecule at a reactor's pressure can be far slower, and a surface far faster. The rates aren't checked against measurements, and an error of 10 kJ/mol changes one 8-fold at 300 °C. The methods share their entropies, whose error can be tenfold too, and isn't in the spread.", "200 °C": "In every method it's at the cap that kT/h sets, 10^13.0 per s, so the energies don't limit it.", "300 °C": "In every method it's at the cap that kT/h sets, 10^13.1 per s, so the energies don't limit it.", "400 °C": "In every method it's at the cap that kT/h sets, 10^13.1 per s, so the energies don't limit it."}, "species": [{"species": "Mo(CF3)Cl5", "name": "pentachloro(trifluoromethyl)molybdenum", "formula": "CCl5F3Mo", "spin": "singlet", "starts_relaxed": {"by the learned potential": 16, "by DFT, until clearly higher": 2}, "in_PBE0-D3(BJ)": {"bonds_to_the_centre": [{"ligand": "CF3", "count": 1, "distances_Å": {"Mo–C": 2.244}, "bond_order": 0.66, "relaxed_force_constant_N_per_m": 137, "ligand's_intrinsic_charge_e": -0.12}, {"ligand": "Cl", "count": 1, "distances_Å": {"Mo–Cl": 2.358}, "bond_order": 0.79, "relaxed_force_constant_N_per_m": 151, "ligand's_intrinsic_charge_e": -0.3}, {"ligand": "Cl", "count": 3, "distances_Å": {"Mo–Cl": 2.238}, "bond_order": 1.01, "relaxed_force_constant_N_per_m": 236, "ligand's_intrinsic_charge_e": -0.16}, {"ligand": "Cl", "count": 1, "distances_Å": {"Mo–Cl": 2.282}, "bond_order": 0.86, "relaxed_force_constant_N_per_m": 207, "ligand's_intrinsic_charge_e": -0.27}], "angles_degrees": {"C–Mo–Cl": [72, 80, 118, 151], "Cl–Mo–Cl": [79, 87, 88, 91, 95, 103, 154, 170]}, "centre's_charge_e": {"intrinsic": 1.19, "Bader": 2.15}, "dipole_moment_D": 0.86, "highest_filled_level_eV": -8.43, "orbital_gap_eV": 2.95, "zero_point_energy_kJ_per_mol": 55.8, "entropy_at_298_K_J_per_mol_K": 480, "strongest_harmonic_infrared_bands_[cm⁻¹,km/mol]": [[370, 69], [423, 251], [1007, 372], [1178, 344], [1233, 132]], "atoms_Å": "Mo 0.000 0.000 0.000; F 0.381 -1.115 2.867; C 0.715 -0.081 2.125; F -0.052 0.980 2.488; F 1.974 0.204 2.381; Cl 1.530 -1.786 0.170; Cl -1.693 -1.118 0.944; Cl -0.005 -0.772 -2.109; Cl -1.509 1.620 -0.553; Cl 1.576 1.588 -0.053"}}, {"species": "MoCl5", "name": "molybdenum pentachloride", "formula": "Cl5Mo", "spin": "doublet", "⟨S²⟩_in_ωB97M-V": 0.757, "starts_relaxed": {"by the learned potential": 16, "by DFT, until clearly higher": 6}, "in_PBE0-D3(BJ)": {"bonds_to_the_centre": [{"ligand": "Cl", "count": 2, "distances_Å": {"Mo–Cl": 2.229}, "bond_order": 1.02, "relaxed_force_constant_N_per_m": 234, "ligand's_intrinsic_charge_e": -0.21}, {"ligand": "Cl", "count": 2, "distances_Å": {"Mo–Cl": 2.291}, "bond_order": 0.89, "relaxed_force_constant_N_per_m": 210, "ligand's_intrinsic_charge_e": -0.31}, {"ligand": "Cl", "count": 1, "distances_Å": {"Mo–Cl": 2.205}, "bond_order": 1.07, "relaxed_force_constant_N_per_m": 226, "ligand's_intrinsic_charge_e": -0.17}], "angles_degrees": {"Cl–Mo–Cl": [89, 93, 119, 121, 174]}, "centre's_charge_e": {"intrinsic": 1.2, "Bader": 2.09}, "centre's_intrinsic_spin_population": 0.89, "dipole_moment_D": 0.82, "highest_filled_level_eV": -7.73, "orbital_gap_eV": 2.44, "zero_point_energy_kJ_per_mol": 17.7, "entropy_at_298_K_J_per_mol_K": 401, "strongest_harmonic_infrared_bands_[cm⁻¹,km/mol]": [[151, 13], [180, 4], [396, 198], [429, 148], [452, 115]], "atoms_Å": "Mo 0.000 0.000 0.000; Cl -1.721 0.029 -1.417; Cl -1.262 -1.284 1.418; Cl 0.102 1.559 1.590; Cl 1.571 -1.539 -0.168; Cl 1.106 1.438 -1.401"}}, {"species": "CF3", "name": "trifluoromethyl radical", "formula": "CF3", "smiles": "F[C](F)F", "spin": "doublet", "⟨S²⟩_in_ωB97M-V": 0.752}], "run_times": ["search over shapes, conformers and spins, with the learned potential OrbMol-v2, 3 runs (4 to 10 atoms): 13 to 32 s each on 4 vCPUs (AMD EPYC).", "PBE0-D3(BJ) relaxations and vibrations, in the DFT code (10 atoms): 455 s on 8 vCPUs (AMD EPYC).", "single points in four functionals, with PBE0's charges and bond orders, in the DFT code (10 atoms): 208 s on 8 vCPUs (AMD EPYC).", "PBE0-D3(BJ) relaxations and vibrations, in the DFT code, 2 runs (4 to 6 atoms): 25 to 1,957 s each on 4 vCPUs (AMD EPYC).", "single points in four functionals, with PBE0's charges and bond orders, in the DFT code, 2 runs (4 to 6 atoms): 10 to 144 s each on 4 vCPUs (AMD EPYC).", "PBE0 single points without and with spin–orbit coupling, in the DFT code (10 atoms): 35 s on 8 vCPUs (AMD EPYC).", "CCSD(T) in a triple-zeta basis, and MP2 in a quadruple-zeta one, in the DFT code, 2 runs (6 to 10 atoms): 484 to 858 s each on 16 vCPUs (AMD EPYC).", "PBE0 single points without and with spin–orbit coupling, in the DFT code, 2 runs (4 to 6 atoms): 5 to 94 s each on 4 vCPUs (AMD EPYC).", "CCSD(T) in a triple-zeta basis, and MP2 in a quadruple-zeta one, in the DFT code (4 atoms): 17 s on 4 vCPUs (AMD EPYC).", "PBE0-D3(BJ) single points of the two unrelaxed fragments, in the DFT code (6 atoms): 24 s on 4 vCPUs (AMD EPYC)."]}